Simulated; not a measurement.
{"formula": "VO2", "space_group": "Pca2_1", "property": "surface energy and band edges", "of": {"face": "(1 1 0)", "termination": "O, with V at 0.24 Å beneath it as cut"}, "method": {"name": "r²SCAN+U (U = 1 eV on V) on a slab, with HSE06 for the band edges that are marked so", "program": "dft", "known_error": "Magnets with a gap are untested, and on ten faces of other crystals ionisation energies were on average 0.8 eV too low in r²SCAN and 0.4 eV off in HSE06, and up to 1.7 and 1.1 too low. No slab in those tests had a U."}, "notes": ["The slab was started in the crystal's magnetic order, and no other was tried at the face.", "The moments are sizes, for each element's outermost atoms, however deep those lie. Each is within a sphere whose radius is about 0.4 of its atom's shortest bond, so a change in that bond at the face changes the value by that alone.", "The cut breaks 23.4 V–O (1.91 to 2.06 Å) bonds per nm², for the two new faces together.", "The slab is bare and stoichiometric. A learned potential (PET-OMat) chose its cut and starting positions, from which r²SCAN+U relaxed it, with its middle held. A reconstruction may have been missed.", "The remaining notes are on the crystal's structure and ground state.", "r²SCAN+U can choose the wrong magnetic order, or give one to a crystal that really has none.", "A U can give moments to a compound with one d electron that really has none, as it does the metal SrVO₃, and VO₂, whose ions really pair.", "With a U, an order of the d orbitals can distort a crystal far more than it really does."], "caution": "Some of these results are doubtful; see the notes after them.", "values": {"surface_energy_J_per_m2": 1.04, "ionisation_energy_eV": 5.58, "electron_affinity_eV": 5.0, "ionisation_energy_hse06_eV": 6.67, "electron_affinity_hse06_eV": 4.6, "gap_at_face_eV": 0.59, "tensile_surface_stress_averaged_over_directions_N_per_m": 1.9, "outer_atoms_move_out_from_slab_middle_A": {"O": 0.25}, "moment_within_spheres_of_topmost_atoms_μB": {"V": 0.76}, "their_moment_within_spheres_in_the_crystal_μB": {"V": 0.84}}, "structure": {"cell": {"a": 5.36, "b": 4.473, "c": 4.896}, "sites": [["V", "4a", 0.0823, 0.249, 0], ["O", "4a", 0.1143, 0.479, 0.3475], ["O", "4a", 0.1305, 0.0269, 0.6713]], "relaxed_in": "r²SCAN+U (U = 1 eV on V)", "starting_structure": "a calculated one from the Open Quantum Materials Database", "slab": {"atoms": 60, "thickness_A": 17.2, "surface_cell": {"a": 4.9, "b": 6.98, "gamma": 90.0}}}, "ground_state": {"method": "r²SCAN+U", "program": "dft", "energy_above_hull_meV_per_atom": 0, "magnetic_order": "ferromagnetic"}, "notes_on_the_results": {"notes": ["In HSE06 the crystal and the slab may have their open shells in different states, so its band edges are less sure.", "In the slab's middle, the orbitals that have a U started from the crystal's own filling. Near its faces they went on from a thinner slab's, which had started from that too. The free atoms were slightly shaken. Some or all of the outer V ions ended in another filling than the crystal's. The outer ions' other fillings weren't searched, and one may lie lower.", "Another cut of this face, which the learned potential puts about as low or lower, wasn't calculated to the end or failed a check.", "The remaining notes are on the crystal's structure and ground state.", "The crystal's relaxation began in space group Pbcn with 12 atoms in the primitive cell, and didn't keep that symmetry."]}, "run_times": {"this_property": ["The learned potential PET-OMat, first guess at the structure, which DFT may not use (12 atoms): 8 s on 4 vCPUs (AMD EPYC).", "The learned potential PET-OMat, screening and relaxations of candidate slabs, 4 runs (at most 96 atoms): from 49 s (1 face) to 5.3 min (13 faces) on 16 vCPUs, summing to 9.2 min.", "r²SCAN+U relaxation in a fixed cell, 12 runs (spin-polarised): from 43 s (12 atoms, 300 k-points, 7 steps) to 5.0 min (60 atoms, 25 k-points, cell with vacuum, 6 steps) on 16 vCPUs, summing to 29 min.", "r²SCAN+U single point, 4 runs (12 atoms, spin-polarised): from 21 s (294 k-points) to 36 s (288 k-points) on 4 vCPUs (AMD EPYC), summing to 1.9 min.", "r²SCAN+U single point, 16 runs (spin-polarised): from 11 s (24 atoms, 16 k-points, cell with vacuum) to 11 min (60 atoms, 143 k-points, cell with vacuum) on 16 vCPUs, summing to 29 min.", "r²SCAN+U single point with band energies, 4 runs (spin-polarised, cell with vacuum): from 89 s (36 atoms, 42 k-points, bands at 46 k-points) to 4.0 min (60 atoms, 36 k-points, bands at 38 k-points) on 16 vCPUs (AMD EPYC), summing to 11 min.", "r²SCAN+U single point with band energies, 2 runs (12 atoms, bands at 1 k-point, spin-polarised): 13 s (64 k-points) and 23 s (216 k-points) on 4 vCPUs (AMD EPYC).", "HSE06 single point with band energies (12 atoms, 64 k-points, bands at 4 k-points, spin-polarised): 36 s on 16 vCPUs (AMD EPYC).", "HSE06 single point, 4 runs (spin-polarised, cell with vacuum): from 19 min (24 atoms, 16 k-points) to 59 min (36 atoms, 12 k-points) on 16 vCPUs, summing to 2.7 h.", "Together these used 64 vCPU-hours.", "These runs were for 6 cuts of its faces together."]}}